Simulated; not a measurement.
{"formula": "Np3ZrP4", "space_group": "Cmmm", "property": "electric field gradients and quadrupole couplings", "method": {"name": "r²SCAN", "program": "dft", "known_error": "These runs use the DFT code's usual PAW data, as the ground state did."}, "notes": ["The gradients are for atoms at rest. Vzz is the tensor's principal value of largest size. A coupling is the size of eQVzz/h, for the isotope's tabulated quadrupole moment Q (Stone, IAEA, INDC(NDS)-0833, 2021). A site's number counts its element's sites in the structure's order.", "Spin–orbit coupling is left out, which can move the gradients at and beside Np. In our tests it moved some heavy elements' by next to nothing, and Bi's in Bi₂Se₃ by over half.", "The gradients are those of the magnetic state, whose order, uneven filling of the orbitals or slight distortion can give a site a gradient or an asymmetry that the structure's symmetry forbids. Where it makes a site's atoms differ, the largest is given. An NQR line leaves out the hyperfine field of that order, which would split it.", "The remaining notes are on the crystal's structure and ground state.", "A partly filled 5f shell has several states in r²SCAN, and a calculation can end in one that is up to 0.1 eV per atom above the lowest, with another gap and another ranking of the magnetic orders. In our tests, r²SCAN's volumes for metals with moments on uranium, plutonium or americium ran from 6% too small to 15% too large.", "The ground state's moments on neptunium are the spins alone, without the orbital moments that spin–orbit coupling brings. The real moments on neptunium, and their order, may be quite different, and in many such metals they vanish.", "DFT can miss strong correlation in the 5f bands of neptunium, so the real states at the Fermi level may be quite different.", "r²SCAN can give a metal moments that are too large, or that the real one lacks, and can choose the wrong order."], "caution": "Some of these results are doubtful; see the notes after them.", "values": {"sites": {"Np1": {"Vzz_1e21_V_per_m2": null}, "Np2": {"Vzz_1e21_V_per_m2": null}, "Zr": {"Vzz_1e21_V_per_m2": 1.75, "asymmetry": 0.8, "Vzz_axis": "along c", "isotope": "91Zr", "quadrupole_coupling_size_MHz": 7.44, "highest_NQR_line_MHz": 2.03}, "P1": {"Vzz_1e21_V_per_m2": -1.48, "asymmetry": 0.35}, "P2": {"Vzz_1e21_V_per_m2": 1.7, "asymmetry": 0.62}}}, "structure": {"cell": {"a": 7.957, "b": 11.228, "c": 3.989}, "sites": [["Np", "2a", 0, 0, 0], ["Np", "4f", 0.25, 0.25, 0.5], ["Zr", "2b", 0.5, 0, 0], ["P", "4h", 0.2648, 0, 0.5], ["P", "4i", 0, 0.2574, 0]], "relaxed_in": "r²SCAN", "starting_structure": "a calculated one from the Alexandria database"}, "ground_state": {"method": "r²SCAN", "program": "dft", "energy_above_hull_meV_per_atom": null, "magnetic_order": "ferromagnetic", "kind_of_order_is_decided_in_this_method": false}, "notes_on_the_results": {"notes": ["In 10²¹ V/m², Vzz comes out as +4.24 (asymmetry 0.69) at Np1 and +4.51 (asymmetry 0.53) at Np2. That isn't given as a value, since the f shell may be partly filled, and this calculation can't be relied on for which of its orbitals are filled.", "At P1 and P2, a coarser mesh of k-points may change the gradient by up to a quarter, or by 0.04 × 10²¹ V/m² where it is small.", "The remaining notes are on the crystal's structure and ground state.", "The magnetic order is undecided, since an order that lay near or below parallel spins in rougher runs has no final run on this structure.", "Relaxing the crystal in its magnetic order failed or led to another order, so its structure is not its own minimum.", "A distortion to a lower symmetry strains the crystal by up to 0.4%, which is averaged out in the structure that is given.", "We don't give the energy above the hull, which is in doubt."]}, "run_times": {"this_property": ["r²SCAN single point with electric field gradients (16 atoms, 8×8×8 k-mesh, spin-polarised): 3.4 min on 16 vCPUs (Intel Xeon).", "r²SCAN single point with electric field gradients on a coarser k-mesh as a check (16 atoms, 294 k-points, spin-polarised): 4.2 min on 16 vCPUs (Intel Xeon).", "Together these used 2.0 vCPU-hours."]}}